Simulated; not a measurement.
{"formula": "Cs2UF8", "space_group": "Imm2", "property": "relaxed structure and formation energy", "method": {"name": "r²SCAN", "program": "dft", "known_error": "On compounds of Pa to Cm in our tests, with or without rVV10, it missed over 50 measured formation enthalpies by 0.07 to 0.08 eV per atom and 147 volumes by 2.2% on average. Its competing phases and elements may have used any of our builds. Put on one zero, their energies agreed within 0.13 meV per atom in nine of ten, but about one magnetic run in fifty ended in another state."}, "notes": ["A learned potential took the relaxation's first steps, and DFT finished it. No distortion of lower symmetry was looked for, except any that an order of spins or orbitals brings, so the crystal may be unstable against one.", "The values with spin–orbit coupling rest on a further run, with no atom moved. All the others leave it out. With Pa to Cm we haven't tested the coupling's effect on the formation energy against measurement, and it can differ much between functionals and between programs.", "The hull is built from a list of measured and predicted phases of these elements, in the same method. Most of those were relaxed by a learned potential and then loosely by DFT, which in a few left the potential's cell as it was.", "In our tests the cohesive energies of Th to Cm missed by up to 1 eV per atom.", "A label such as F1 counts that element's sites, in the structure's order.", "The formation energy is relative to bcc Cs, α-U and F₂ molecules.", "In our tests against measurement, r²SCAN bound uranium's fluorides and chlorides too strongly, by 0.06 to 0.24 eV per atom, and most at its highest valences.", "Uranium has no stable isotope, so this crystal is radioactive.", "Where empty 5f levels set the gap, that in r²SCAN can be far narrower than a hybrid functional's, and we haven't tested it against measurement.", "With spin–orbit coupling a gap in r²SCAN is usually too narrow, so it needn't be nearer the real one than the gap without."], "caution": "Some of these results are doubtful; see the notes after them.", "structure": {"cell": {"a": 6.333, "b": 13.116, "c": 5.295}, "sites": [["Cs", "4d", 0, 0.3173, 0], ["U", "2a", 0, 0, 0.1441], ["F", "4c", 0.2655, 0, 0.3812], ["F", "4d", 0, 0.1414, 0.3572], ["F", "8e", 0.202, 0.0975, 0.9343]], "relaxed_in": "r²SCAN", "before_relaxation": {"source": "a guess, made by putting other elements into another crystal's structure, and relaxing or resizing it with learned potentials", "space_group": "Imm2", "cell": {"a": 6.364, "b": 12.836, "c": 5.62}, "sites": [["Cs", "4d", 0, 0.325, 0], ["U", "2a", 0, 0, 0.0885], ["F", "4c", 0.277, 0, 0.2945], ["F", "4d", 0, 0.138, 0.3031], ["F", "8e", 0.1972, 0.1007, 0.8879]]}}, "values": {"formation_energy_eV_per_atom": -3.423, "energy_above_hull_meV_per_atom": 0, "cohesive_energy_eV_per_atom": 4.68, "band_gap_eV": 3.26, "gap_is_direct": false, "least_direct_gap_eV": 3.28, "density_g_per_cm3": 4.95, "volume_Å3_per_atom": 19.99, "magnetic_order": "none", "formation_energy_with_spin_orbit_eV_per_atom": -3.447, "band_gap_with_spin_orbit_eV": 2.73, "least_direct_gap_with_spin_orbit_eV": 2.74, "dimensions_of_bonding": 3, "is_polar": true, "nearest_neighbours_Å": {"U–F": 2.1, "Cs–F": 2.89}, "neighbours": {"Cs": "11 F (9 at 2.89 to 3.30 and 2 at 3.71 Å) [1 more F at 4.11 Å]", "U": "8 F (2 at 2.10, 4 at 2.12 and 2 at 2.17 Å) [UF₈ square antiprism]", "F1": "1 U at 2.10 Å and 2 Cs at 2.89 Å", "F2": "1 U at 2.17 Å and 3 Cs (1 at 2.98 and 2 at 3.30 Å)", "F3": "1 U at 2.12 Å and 3 Cs (1 at 3.17, 1 at 3.18 and 1 at 3.71 Å)"}, "lowest_mixture_of_other_formulas": [{"formula": "CsUF7", "space_group": "Pa-3", "share_of_atoms": 0.818, "formation_energy_eV_per_atom": -3.486, "structure_is_by_analogy": true}, {"formula": "CsF", "space_group": "Fm-3m", "share_of_atoms": 0.182, "formation_energy_eV_per_atom": -2.856, "structure_is_from": "the Materials Project"}], "energy_above_that_mixture_meV_per_atom": -52}, "notes_on_the_results": {"notes": ["The crystal's relaxation moved far from the starting structure.", "Another structure of this formula, one built by analogy with a form of Na₂UF₈, in space group I4/mmm, lies 7 meV per atom above the crystal.", "No moments survive from a start with parallel spins.", "The band gap is indirect, from a point near k = (0.27, 0, 0) to the zone-boundary point k = (0, 1, 0). The least direct gap lies at a point near k = (0.27, 0, 0). Here k is in the reciprocal axes of the conventional cell."]}, "run_times": {"relaxation_and_ground_state": ["The learned potential PET-OMat, first guess at the structure, which DFT may not use (11 atoms): 11 s on 4 vCPUs (AMD EPYC).", "r²SCAN single point, 3 runs (11 atoms): from 19 s (160 k-points) to 31 s (48 k-points, spin-polarised) on 4 vCPUs (Intel Xeon), summing to 70 s.", "r²SCAN relaxation, 2 runs (11 atoms, 48 k-points): 26 s (2 steps) and 3.1 min (15 steps) on 4 vCPUs (Intel Xeon).", "r²SCAN single point with band energies, 2 runs (11 atoms, 48 k-points): 30 s (bands at 63 k-points) and 31 s (bands at 12 k-points) on 4 vCPUs (Intel Xeon).", "r²SCAN+SOC single point with band energies, 2 runs (11 atoms, 32 k-points): 15 s (with a search for the band edges over many further k-points) and 19 s (bands at 12 k-points) on 16 vCPUs (Intel Xeon).", "Together these used 33 vCPU-minutes."]}}